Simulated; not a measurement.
{"formula": "Na3ZnF6", "space_group": "P2_1/c", "property": "magnetic ground state among collinear orders", "method": {"name": "r²SCAN", "program": "dft", "known_error": "On insulators without a U in our tests, it told rightly whether a magnet has a net moment or is an antiferromagnet in 124 of 135, missed measured ordered moments by 0.4 μB on average, and gave an order to 9 of 22 that really have none. Its competing phases and elements may have used any of our builds. Put on one zero, their energies agreed within 0.13 meV per atom in nine of ten, but about one magnetic run in fifty ended in another state."}, "notes": ["The moments are spins alone, and a site's is that within a sphere whose radius is about 0.4 of its atom's shortest bond.", "A label such as F1 counts that element's sites, in the structure's order."], "caution": "Some of these results are doubtful; see the notes after them.", "structure": {"cell": {"a": 5.389, "b": 5.756, "c": 9.538, "beta": 124.43}, "sites": [["Na", "2a", 0, 0, 0], ["Na", "4e", 0.2261, 0.0681, 0.7492], ["Zn", "2d", 0.5, 0, 0.5], ["F", "4e", 0.1667, 0.1741, 0.4479], ["F", "4e", 0.2445, 0.7149, 0.422], ["F", "4e", 0.3966, 0.0576, 0.2718]], "relaxed_in": "r²SCAN", "starting_structure": "a calculated one from the Alexandria database"}, "values": {"magnetic_order": "ferromagnetic", "kind_of_order_is_decided_in_this_method": false, "net_moment_μB_per_formula_unit": 1.0, "magnetisation_T": 0.096, "site_moments_μB": {"Zn": 0.3, "F1": 0.18, "F2": 0.06, "F3": 0.11}, "list_of_orders": [{"order": "parallel spins", "energy_meV_per_magnetic_atom": 0}, {"order": "spins opposed in none of the Zn–Zn pairs at 5.39 Å, half at 5.57 Å and none at 5.76 Å", "energy_meV_per_magnetic_atom": 2.4}, {"order": "spins opposed in all of the Zn–Zn pairs at 5.39 Å, half at 5.57 Å and none at 5.76 Å", "energy_meV_per_magnetic_atom": 2.6}, {"order": "spins opposed in none of the Zn–Zn pairs at 5.39 Å, all at 5.57 Å and none at 5.76 Å", "energy_meV_per_magnetic_atom": 4.6}]}, "ground_state": {"method": "r²SCAN", "program": "dft", "energy_above_hull_meV_per_atom": 0}, "notes_on_the_results": {"notes": ["By their coarse meshes of k-points, the list's energies can be several meV off.", "The magnetic order is undecided, since the lowest states are too close to rank with confidence. One of them has opposed spins and no net moment, and the values are for another.", "This is the lowest state found from nine collinear starts. The list's distances and energies, per Zn, are from rougher runs with fewer k-points, on the structure relaxed from parallel spins. With the full k-points, and relaxed only where that promised a gain, the best other state of short period (spins opposed in all of the pairs at 5.39 Å, half at 5.57 Å and none at 5.76 Å) lies 2.6 meV per Zn higher. An order that turns over less often, as with two layers up and two down, or unevenly, as with one spin in four, lies closer to parallel spins, at +2.4 meV per Zn with the full k-points, but isn't counted as the best other state. The list leaves out further states, from +5.2 up.", "In r²SCAN, a gap as narrow as this crystal's is often half the real one, or less."]}}